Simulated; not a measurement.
{"material": "amorphous SiO₂/largely crystalline HfO₂ with an oxide layer of 75% Gd and 25% Th", "family": "dipole layers between amorphous silica and largely crystalline hafnia", "design": {"dopant": "Gd", "codopant": "Th", "share": 25}, "added_cations_1e14_per_cm2": {"Gd": 5.44, "Th": 1.81}, "method": "Learned potentials made this structure. NEP89 quenched the two films, and PET-MAD relaxed them, and then, with every mass set to 25 u, melted the middle of the stack at 5000 K, held it at 3200 K for 4.5 ps, cooled it to 1400 K in 9 ps and then to 100 K, and relaxed it. r²SCAN in VASP at 420 eV (PAW, Γ point, dipole correction) then relaxed it for up to 12 steps, towards 0.12 eV/Å. Atoms tagged 0 stayed where the potentials put them, and those tagged 2 moved as one body. A threshold shift is the vacuum step of a blank, which is the same stack with a layer of HfO₂, less this stack's. The learned potential is poor for open 4f shells, so it melted Y in place of Gd, and only the DFT relaxation tells the two apart. There Gd is trivalent, with its 4f electrons held in the core, so their levels are left out of the gap. Our DFT code has no PAW file of Eu, Gd or Yb with 4f in the core, so VASP calculated these cells. The undoped ones are our DFT code's.", "check_against_measurements": "This method missed its check: for six elements, differences between mean shifts were 0.32 V off, where 0.25 was allowed and predicting no change gives 0.44. That supports a large change's direction, and not its size. The other quantities are unchecked. Measured with Gd alone, in other stacks: about −0.35 V from a cap of unknown dose, though +0.11 V without the gate's silicon overlayer (Caraveo-Frescas et al., Applied Physics Letters, 2012). No measured shift was compared for Th.", "limits": "There is no silicon channel, gate metal or fixed charge, and the layer was put at the interface by hand. The potentials have no explicit long-range electrostatics. PET-MAD's energies favour large dipoles more than r²SCAN's do, so it probably exaggerates differences between layers. The slab's free faces can set its gap. The melt's height is fixed by an assumed volume for each oxide, which the added thickness mostly repeats.", "note": "This is one small glass. Its step scatters from glass to glass by 0.6 to 1.2 V, depending on the layer, so only the mean of many is a prediction. A state's shares are of its weight inside VASP's PAW spheres, and another division would give other shares.", "zero_of_the_shifts": "The blank only adds HfO₂ to HfO₂, which should shift nothing, yet its vacuum step lies 0.26 ± 0.05 V from that of the stack with no layer, for an unknown cause. So the zero of these shifts is unsure by about that much, and those from the blank were mostly more negative than the measured ones.", "threshold_shift_of_all_cells_V": {"mean": -0.355, "standard_error": 0.073, "cells": 128, "mean_from_the_stack_with_no_layer": -0.09}, "r2SCAN": {"vacuum_step_hafnia_less_silica_eV": -1.132, "slab_gap_eV": 3.825, "highest_filled_state_shares": {"Si": 0.0, "O": 0.93, "Hf": 0.07, "Th": 0.01, "Gd": 0.0}, "lowest_empty_state_shares": {"Si": 0.0, "O": 0.13, "Hf": 0.86, "Th": 0.0, "Gd": 0.0}, "threshold_shift_V": -0.468, "largest_force_left_eV_per_angstrom": 0.29, "dopants": {"Gd": {"effective_coordination_number": 4.8, "oxygen_bond_angstrom": 2.257, "share_of_its_oxygens_on_Si": 0.5, "share_of_its_oxygens_on_Hf": 0.55}, "Th": {"effective_coordination_number": 6.05, "oxygen_bond_angstrom": 2.348, "share_of_its_oxygens_on_Si": 0.17, "share_of_its_oxygens_on_Hf": 0.75}}, "Si_O_Si_bridges": 41, "oxygens_on_one_Si": 14, "O_O_bonds": 0}, "structure_from_the_learned_potentials": {"cell_angstrom": [10.5, 10.5, 29.0], "elements": "Si Si Si Si O Si O O O O O O O O Si O Si O O O O Si Si O Si O Si Si O Si O Si O O Si O O Si Si O Si O O O Si O Si O O O O O O O O Si O O O Si O O O O O O Si O O O Si O O O O Hf Hf Hf O O Hf O Hf O Hf O O Hf O O Hf Hf O O Hf Hf O O Hf Hf O O O O Hf O O Hf O Hf O O Hf O O O O O O O Hf O O O O Hf Hf O O O O O Hf Hf O O O O O O O O Hf Hf O O O Th O O Gd Gd Gd O O Gd O Gd Th O O O O Gd O", "tags": "101101010100101010011001100100000010100100011100110111110010110101011110122222222111122111122121111111221112212121212212111211212211122212122222111111111111111111111", "positions_angstrom": [[4.196, 1.185, 11.023], [0.029, 0.477, 6.18], [9.165, 4.149, 15.206], [1.364, 0.981, 9.813], [0.359, 4.674, 5.54], [8.971, 1.602, 10.38], [9.82, 3.483, 7.562], [8.355, 10.27, 14.21], [0.684, 6.24, 7.75], [6.895, 9.682, 12.13], [0.181, 1.954, 5.528], [3.672, 9.9, 7.832], [10.004, 7.646, 10.013], [10.15, 7.222, 5.551], [4.361, 3.869, 9.473], [7.643, 7.976, 5.629], [10.274, 6.269, 9.129], [6.54, 6.491, 7.427], [8.519, 3.264, 5.26], [4.776, 10.44, 10.133], [1.18, 8.088, 12.018], [5.299, 6.483, 8.439], [2.772, 0.63, 7.23], [10.249, 5.415, 15.205], [8.3, 10.325, 12.609], [7.267, 3.893, 7.482], [9.726, 9.904, 8.7], [4.515, 4.845, 14.685], [4.418, 3.445, 7.931], [9.18, 8.419, 6.056], [9.658, 9.838, 5.38], [4.358, 3.107, 6.36], [4.987, 6.878, 5.348], [2.139, 1.494, 8.458], [1.886, 4.893, 10.938], [1.559, 10.446, 6.388], [4.588, 4.143, 16.167], [0.732, 6.16, 6.12], [6.57, 6.749, 5.839], [5.222, 7.994, 9.066], [3.713, 6.039, 6.011], [9.44, 8.628, 7.675], [3.912, 6.239, 7.615], [4.866, 2.64, 10.503], [4.151, 9.215, 9.239], [2.793, 6.208, 11.253], [8.556, 4.02, 8.437], [9.779, 0.637, 7.624], [8.006, 4.17, 16.389], [9.191, 7.107, 12.551], [2.232, 6.563, 5.618], [0.092, 1.842, 10.348], [5.298, 5.243, 9.554], [9.582, 9.596, 11.894], [8.344, 2.991, 9.727], [10.088, 8.064, 11.647], [7.074, 5.351, 5.189], [8.817, 5.601, 8.76], [8.325, 1.425, 11.91], [9.993, 3.36, 5.951], [0.532, 5.288, 10.152], [2.56, 1.064, 10.936], [3.708, 4.437, 5.663], [0.695, 10.015, 9.442], [3.584, 1.677, 6.272], [1.482, 4.121, 12.265], [7.146, 3.866, 5.857], [2.83, 4.065, 9.906], [2.893, 8.567, 10.025], [8.618, 0.147, 9.673], [2.664, 7.8, 11.445], [5.812, 2.971, 5.627], [1.376, 8.424, 16.371], [0.791, 6.684, 23.758], [7.794, 6.683, 23.751], [4.294, 0.065, 22.281], [6.043, 2.729, 23.381], [7.794, 0.066, 22.282], [6.044, 4.2, 21.989], [9.546, 6.728, 21.796], [9.543, 2.729, 23.388], [1.918, 3.733, 17.744], [0.954, 2.218, 16.915], [10.393, 0.51, 17.154], [4.153, 0.515, 18.404], [6.045, 6.727, 21.796], [9.544, 4.2, 21.997], [6.697, 2.526, 16.792], [6.279, 8.282, 14.488], [5.503, 6.899, 16.978], [8.977, 0.804, 18.694], [7.794, 5.314, 22.278], [7.79, 3.877, 23.809], [4.037, 5.135, 20.008], [0.794, 5.316, 22.284], [5.24, 9.4, 13.203], [2.234, 0.947, 17.943], [5.988, 4.059, 18.223], [9.443, 8.453, 19.934], [3.751, 4.28, 18.113], [7.323, 2.026, 19.106], [9.479, 5.667, 18.298], [2.54, 1.48, 21.799], [2.542, 9.453, 21.997], [6.058, 3.117, 20.044], [0.101, 10.283, 19.81], [2.914, 6.202, 17.785], [0.792, 0.067, 22.284], [6.045, 1.477, 21.798], [2.715, 6.825, 19.678], [2.54, 6.731, 21.8], [10.194, 2.94, 15.398], [4.294, 5.315, 22.28], [3.158, 9.167, 18.064], [4.295, 6.682, 23.754], [2.155, 2.31, 15.288], [9.543, 9.451, 21.992], [4.294, 3.874, 23.807], [4.657, 10.456, 20.226], [6.044, 9.449, 21.992], [5.979, 8.882, 19.792], [7.933, 10.079, 20.137], [4.958, 1.529, 16.881], [0.793, 1.434, 23.759], [7.771, 4.64, 20.168], [9.769, 4.293, 19.66], [2.543, 2.728, 23.384], [5.824, 9.598, 17.945], [7.792, 9.125, 23.809], [0.79, 9.126, 23.81], [0.888, 5.243, 20.23], [7.599, 7.561, 19.594], [1.149, 9.648, 18.029], [2.542, 7.979, 23.385], [4.294, 9.124, 23.808], [0.794, 3.877, 23.811], [4.397, 7.768, 19.91], [7.794, 1.434, 23.758], [9.332, 8.907, 17.969], [4.293, 1.432, 23.753], [2.544, 4.201, 21.995], [9.543, 1.48, 21.802], [6.044, 7.977, 23.381], [9.542, 7.978, 23.382], [0.885, 7.854, 19.266], [7.86, 0.928, 16.956], [10.004, 2.604, 18.655], [3.739, 7.932, 16.218], [4.309, 2.5, 19.295], [6.38, 2.256, 14.806], [6.54, 3.273, 13.035], [7.747, 6.629, 14.03], [4.124, 1.644, 14.826], [5.931, 5.307, 14.025], [4.704, 0.981, 12.567], [7.592, 9.423, 16.065], [3.852, 8.279, 12.428], [10.404, 6.94, 16.8], [7.197, 5.996, 17.93], [8.352, 4.279, 13.799], [4.213, 9.914, 14.902], [4.124, 3.617, 13.658], [8.319, 7.232, 16.088], [1.626, 4.221, 14.309], [3.26, 5.897, 14.779]]}, "structure_after_r2SCAN": {"cell_angstrom": [10.5, 10.5, 29.0], "elements": "Si Si Si Si O Si O O O O O O O O Si O Si O O O O Si Si O Si O Si Si O Si O Si O O Si O O Si Si O Si O O O Si O Si O O O O O O O O Si O O O Si O O O O O O Si O O O Si O O O O Hf Hf Hf O O Hf O Hf O Hf O O Hf O O Hf Hf O O Hf Hf O O Hf Hf O O O O Hf O O Hf O Hf O O Hf O O O O O O O Hf O O O O Hf Hf O O O O O Hf Hf O O O O O O O O Hf Hf O O O Th O O Gd Gd Gd O O Gd O Gd Th O O O O Gd O", "tags": "101101010100101010011001100100000010100100011100110111110010110101011110122222222111122111122121111111221112212121212212111211212211122212122222111111111111111111111", "positions_angstrom": [[4.242, 1.175, 10.977], [0.029, 0.477, 6.18], [9.349, 4.131, 14.964], [1.384, 0.98, 9.822], [0.359, 4.674, 5.54], [8.992, 1.605, 10.342], [9.82, 3.483, 7.562], [8.194, 10.234, 14.057], [0.684, 6.24, 7.75], [6.951, 9.573, 11.88], [0.181, 1.954, 5.528], [3.672, 9.9, 7.832], [10.054, 7.688, 9.948], [10.15, 7.222, 5.551], [4.369, 3.876, 9.464], [7.643, 7.976, 5.629], [10.276, 6.277, 9.118], [6.54, 6.491, 7.427], [8.519, 3.264, 5.26], [4.803, 10.432, 10.082], [1.224, 8.123, 11.991], [5.299, 6.483, 8.439], [2.772, 0.63, 7.23], [10.351, 5.454, 14.92], [8.284, 10.275, 12.465], [7.267, 3.893, 7.482], [9.726, 9.904, 8.7], [4.662, 4.813, 14.433], [4.418, 3.445, 7.931], [9.18, 8.419, 6.056], [9.658, 9.838, 5.38], [4.358, 3.107, 6.36], [4.987, 6.878, 5.348], [2.139, 1.494, 8.458], [1.882, 4.876, 10.9], [1.559, 10.446, 6.388], [4.712, 4.113, 15.919], [0.732, 6.16, 6.12], [6.57, 6.749, 5.839], [5.244, 7.995, 9.051], [3.713, 6.039, 6.011], [9.44, 8.628, 7.675], [3.912, 6.239, 7.615], [4.889, 2.632, 10.454], [4.164, 9.202, 9.218], [2.782, 6.188, 11.257], [8.556, 4.02, 8.437], [9.779, 0.637, 7.624], [8.17, 4.194, 16.126], [9.252, 7.091, 12.404], [2.232, 6.563, 5.618], [0.106, 1.845, 10.344], [5.312, 5.245, 9.551], [9.646, 9.62, 11.849], [8.346, 2.998, 9.727], [10.152, 8.093, 11.575], [7.074, 5.351, 5.189], [8.817, 5.601, 8.76], [8.31, 1.4, 11.845], [9.993, 3.36, 5.951], [0.524, 5.296, 10.138], [2.6, 1.055, 10.921], [3.708, 4.437, 5.663], [0.701, 10.025, 9.437], [3.584, 1.677, 6.272], [1.477, 4.02, 12.164], [7.146, 3.866, 5.857], [2.834, 4.08, 9.856], [2.915, 8.538, 9.999], [8.612, 0.154, 9.647], [2.698, 7.786, 11.429], [5.812, 2.971, 5.627], [1.659, 8.431, 16.162], [1.072, 6.669, 23.496], [8.075, 6.669, 23.489], [4.575, 0.05, 22.019], [6.324, 2.715, 23.119], [8.074, 0.052, 22.02], [6.324, 4.185, 21.726], [9.826, 6.714, 21.534], [9.823, 2.714, 23.126], [2.174, 3.712, 17.498], [1.184, 2.177, 16.741], [10.649, 0.472, 16.969], [4.401, 0.496, 18.206], [6.325, 6.713, 21.533], [9.825, 4.186, 21.735], [6.982, 2.485, 16.589], [6.306, 8.112, 14.281], [5.797, 6.957, 16.803], [9.242, 0.787, 18.472], [8.075, 5.3, 22.016], [8.07, 3.862, 23.546], [4.308, 5.134, 19.77], [1.074, 5.302, 22.022], [5.366, 9.345, 13.06], [2.506, 0.914, 17.709], [6.212, 4.014, 17.97], [9.733, 8.435, 19.706], [3.994, 4.248, 17.893], [7.602, 2.03, 18.884], [9.736, 5.628, 18.062], [2.821, 1.466, 21.536], [2.823, 9.438, 21.735], [6.316, 3.092, 19.807], [0.382, 10.271, 19.592], [3.189, 6.17, 17.575], [1.072, 0.052, 22.022], [6.326, 1.462, 21.536], [3.018, 6.865, 19.435], [2.82, 6.717, 21.538], [10.405, 2.978, 15.293], [4.574, 5.301, 22.018], [3.409, 9.107, 17.923], [4.576, 6.667, 23.492], [2.295, 2.205, 15.085], [9.823, 9.437, 21.73], [4.575, 3.86, 23.544], [4.919, 10.439, 20.004], [6.325, 9.435, 21.729], [6.265, 8.884, 19.598], [8.206, 10.078, 19.902], [5.243, 1.542, 16.74], [1.074, 1.42, 23.497], [8.041, 4.628, 19.92], [10.044, 4.277, 19.426], [2.824, 2.714, 23.122], [6.059, 9.627, 17.766], [8.073, 9.111, 23.547], [1.071, 9.112, 23.547], [1.158, 5.21, 19.985], [7.871, 7.579, 19.373], [1.421, 9.629, 17.832], [2.823, 7.965, 23.123], [4.575, 9.109, 23.546], [1.074, 3.862, 23.549], [4.72, 7.747, 19.707], [8.074, 1.42, 23.496], [9.633, 8.856, 17.777], [4.573, 1.418, 23.491], [2.824, 4.187, 21.733], [9.823, 1.466, 21.54], [6.324, 7.963, 23.119], [9.823, 7.964, 23.12], [1.164, 7.84, 19.083], [8.119, 0.885, 16.756], [10.256, 2.584, 18.432], [3.949, 7.877, 16.002], [4.562, 2.474, 19.101], [6.579, 2.26, 14.625], [6.733, 3.183, 12.781], [7.87, 6.535, 13.905], [4.316, 1.646, 14.707], [6.076, 5.208, 13.744], [4.836, 0.944, 12.476], [7.554, 9.341, 15.969], [3.88, 8.282, 12.404], [10.596, 6.974, 16.546], [7.44, 5.962, 17.764], [8.547, 4.174, 13.551], [4.513, 9.909, 14.818], [4.177, 3.595, 13.448], [8.473, 7.25, 15.932], [1.813, 4.179, 14.194], [3.475, 5.933, 14.562]]}, "run_times": ["melt and quench of 2 cells with the learned potential PET-MAD, 64 runs (165 atoms): 2,091 to 6,829 s each on 4 vCPUs (AMD EPYC, Intel Xeon).", "r²SCAN relaxation in VASP, 128 runs (165 atoms): 1,042 to 4,880 s each on 16 vCPUs (AMD EPYC, Intel Xeon).", "HSE06 single point in VASP, 4 runs (165 atoms): 1,781 to 2,546 s each on 16 vCPUs (AMD EPYC)."]}